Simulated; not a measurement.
{"formula": "Ca2Hf7O16", "space_group": "R-3", "property": "Raman spectrum", "method": {"name": "harmonic modes at Γ, from force constants, Born charges and Raman tensors by perturbation theory in r²SCAN, with Placzek's formula for a powder's areas at 532 nm and 300 K, off resonance", "program": "The DFT code, with our own scripts for the modes, their symmetries and their areas", "known_error": "In our tests on 40 insulators, half of 110 measured Raman lines were met within 1.4%, and nine in ten within 7%; the line of largest area was the one that is measured strongest in 8 of 10 crystals (whose spectra we took from memory), and no efficiency was set against a measured one."}, "notes": ["Strongest means of largest area. Widths aren't calculated, and a narrow line may stand taller.", "Only a few kinds of bond are examined in naming a mode's motion, so it may also stretch others.", "The values leave out spin–orbit coupling.", "The remaining notes are on the crystal's structure and ground state.", "The gap in r²SCAN is typically 20 to 30% too narrow, by our tests."], "caution": "Some of these results are doubtful; see the notes after them.", "structure": {"cell": {"a": 6.327, "c": 26.355}, "sites": [["Ca", "6c", 0, 0, 0.3333], ["Hf", "3a", 0, 0, 0], ["Hf", "18f", 0.0016, 0.3725, 0.8859], ["O", "6c", 0, 0, 0.238], ["O", "6c", 0, 0, 0.4263], ["O", "18f", 0.0076, 0.2882, 0.9596], ["O", "18f", 0.0135, 0.2876, 0.1361]], "relaxed_in": "r²SCAN", "starting_structure": "a calculated one from the Materials Project"}, "values": {"lines_allowed_by_symmetry": 24, "strongest_line_cm-1": 283, "strongest_line_percent_of_area": 14, "strongest_line_efficiency_1e-9_per_cm_per_sr": 48, "total_efficiency_1e-9_per_cm_per_sr": 350, "lines": [{"frequency_cm-1": 97, "symmetry": "Eg", "area_percent_of_strongest": 14, "kinetic_energy_and_motion": "Hf 95%"}, {"frequency_cm-1": 130, "symmetry": "Eg", "area_percent_of_strongest": 38, "kinetic_energy_and_motion": "Hf 89%"}, {"frequency_cm-1": 131, "symmetry": "Ag", "area_percent_of_strongest": 20, "kinetic_energy_and_motion": "Hf 70%, O 19%"}, {"frequency_cm-1": 151, "symmetry": "Ag", "area_percent_of_strongest": 2, "kinetic_energy_and_motion": "Hf 58%, Ca 22%, O 21%"}, {"frequency_cm-1": 175, "symmetry": "Ag", "area_percent_of_strongest": 5, "kinetic_energy_and_motion": "Hf 72%, O 20%"}, {"frequency_cm-1": 177, "symmetry": "Eg", "area_percent_of_strongest": 33, "kinetic_energy_and_motion": "Hf 82%"}, {"frequency_cm-1": 198, "symmetry": "Eg", "area_percent_of_strongest": 79, "kinetic_energy_and_motion": "Ca 77%, O 16%"}, {"frequency_cm-1": 199, "symmetry": "Ag", "area_percent_of_strongest": "<1", "kinetic_energy_and_motion": "O 58%, Ca 35%"}, {"frequency_cm-1": 228, "symmetry": "Ag", "area_percent_of_strongest": 3, "kinetic_energy_and_motion": "Hf 65%, Ca 23%"}, {"frequency_cm-1": 283, "symmetry": "Eg", "area_percent_of_strongest": 100, "kinetic_energy_and_motion": "O 88%"}, {"frequency_cm-1": 298, "symmetry": "Eg", "area_percent_of_strongest": 94, "kinetic_energy_and_motion": "O 87%"}, {"frequency_cm-1": 316, "symmetry": "Ag", "area_percent_of_strongest": 42, "kinetic_energy_and_motion": "O 94%"}, {"frequency_cm-1": 383, "symmetry": "Eg", "area_percent_of_strongest": 2, "kinetic_energy_and_motion": "O 92%"}, {"frequency_cm-1": 388, "symmetry": "Ag", "area_percent_of_strongest": 30, "kinetic_energy_and_motion": "O 99%"}, {"frequency_cm-1": 395, "symmetry": "Eg", "area_percent_of_strongest": 51, "kinetic_energy_and_motion": "O 97%"}, {"frequency_cm-1": 411, "symmetry": "Ag", "area_percent_of_strongest": 1, "kinetic_energy_and_motion": "O 90%"}, {"frequency_cm-1": 474, "symmetry": "Ag", "area_percent_of_strongest": 18, "kinetic_energy_and_motion": "O 100%; stretches Hf–O"}, {"frequency_cm-1": 495, "symmetry": "Eg", "area_percent_of_strongest": 38, "kinetic_energy_and_motion": "O 98%; stretches Hf–O"}, {"frequency_cm-1": 498, "symmetry": "Ag", "area_percent_of_strongest": 65, "kinetic_energy_and_motion": "O 91%"}, {"frequency_cm-1": 594, "symmetry": "Eg", "area_percent_of_strongest": 10, "kinetic_energy_and_motion": "O 99%; stretches Hf–O"}, {"frequency_cm-1": 600, "symmetry": "Ag", "area_percent_of_strongest": 10, "kinetic_energy_and_motion": "O 100%; stretches Hf–O"}, {"frequency_cm-1": 624, "symmetry": "Eg", "area_percent_of_strongest": 40, "kinetic_energy_and_motion": "O 99%; stretches Hf–O"}, {"frequency_cm-1": 748, "symmetry": "Eg", "area_percent_of_strongest": 19, "kinetic_energy_and_motion": "O 100%; stretches Hf–O"}, {"frequency_cm-1": 799, "symmetry": "Ag", "area_percent_of_strongest": 16, "kinetic_energy_and_motion": "O 98%; stretches Hf–O"}], "optical_modes_by_where_symmetry_allows_them": {"Raman": "12Ag + 12Eg", "infrared": "12Au + 12Eu"}, "mean_electronic_permittivity": 4.23}, "ground_state": {"method": "r²SCAN", "program": "dft", "energy_above_hull_meV_per_atom": 3, "magnetic_order": "none"}, "notes_on_the_results": {"notes": ["The line at 298 cm⁻¹ is 94% as strong as the strongest, so a small error could make them change places.", "A separate calculation of its harmonic spectrum, by frozen waves, found no imaginary mode at its own wavevectors."]}, "run_times": {"this_property": ["r²SCAN DFPT Γ-point phonons, permittivity and Born charges with their ground state (25 atoms, 32 k-points, further k-points of its own for the field's response): 3.0 min on 4 vCPUs (AMD EPYC 9R45).", "r²SCAN DFPT Raman tensors and χ⁽²⁾ with their ground state (25 atoms, 3×3×3 k-mesh, further k-points of its own for the field's response): 2.2 min on 16 vCPUs (AMD EPYC).", "Together these used 46 vCPU-minutes."]}}